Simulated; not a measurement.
{"formula": "La2Pt6As", "space_group": "C2/m", "property": "plasma frequency and Fermi velocity", "method": {"name": "r²SCAN", "program": "The DFT code and BoltzTraP2 26.3.1", "known_error": "In our tests on 28 metals, its plasma frequencies missed the measured ones by 13% in the median and were mostly too high, most of all in the magnets Fe and FeSn, at 1.7 and 2.6 times the measured."}, "notes": ["BoltzTraP2 interpolated the bands from 889 irreducible k-points. The sums over the Fermi surface are at 300 K, without spin–orbit coupling. The plasma frequency is Drude's, unscreened. All electrons are taken to have one mean free path λ, which isn't calculated. Correlations that make electrons heavier are left out."], "structure": {"cell": {"a": 9.9, "b": 5.684, "c": 6.325, "beta": 103.93}, "sites": [["La", "4i", 0.3622, 0, 0.1545], ["Pt", "4i", 0.119, 0, 0.6911], ["Pt", "8j", 0.1407, 0.2531, 0.3145], ["As", "2a", 0, 0, 0]], "relaxed_in": "r²SCAN", "starting_structure": "a calculated one from the Alexandria database"}, "values": {"plasma_frequency_eV": 3.29, "rms_fermi_velocity_1e5_m_per_s": 4.68, "resistivity_times_mean_free_path_1e-16_ohm_m2": 22.7, "lowest_plasma_frequency_eV": 2.97, "highest_plasma_frequency_eV": 3.84, "resistivity_times_mean_free_path_along_best_axis_1e-16_ohm_m2": 16.9, "resistivity_times_mean_free_path_along_worst_axis_1e-16_ohm_m2": 28.6}, "ground_state": {"method": "r²SCAN", "program": "dft", "energy_above_hull_meV_per_atom": 92, "magnetic_order": "none"}, "notes_on_the_results": {"notes": ["The plasma frequency is 3.84 eV at 11° from the normal to the bc plane, 2.98 along b and 2.97 at 11° from c, with a root mean square of 3.29. On their own k-mesh, these sums have 0.36 states per eV and atom at the Fermi level.", "The resistivity times λ is 16.9 × 10⁻¹⁶ Ω m² at 13° from the normal to the bc plane, 26.1 at 13° from c and 28.6 along b, with a harmonic mean of 22.7."]}, "run_times": {"this_property": ["r²SCAN single point with band energies, 5 runs (9 atoms, 288 k-points): from 13 s (bands at 129 k-points) to 32 s (bands at 320 k-points) on 16 vCPUs, summing to 1.9 min.", "BoltzTraP2, band interpolation and Boltzmann transport, 3 runs (9 atoms): from 4 s (5 bands, 129 irreducible k-points) to 7 s (6 bands, 889 irreducible k-points) on 4 vCPUs (AMD EPYC), summing to 16 s.", "Together these used 31 vCPU-minutes."]}}